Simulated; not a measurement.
{"formula": "HfTi3P2", "space_group": "I4mm", "property": "vacancy", "of": {"defect": "Ti vacancy", "site": ["Ti", "4b", 0, 0.5, 0.183], "charge": 0}, "method": {"name": "r²SCAN supercell, relaxed in a fixed cell", "program": "dft", "known_error": "In 25 pure metals the vacancy's energy was 0.3 eV from the measured one on average and up to 1.1 eV off; no alloy or metallic compound was checked, and of magnetic compounds only two oxides, whose O vacancies were 0.3 and 0.9 eV too high."}, "notes": ["It is in a supercell of 54 atoms that repeats every 10.4 Å.", "In the compound the chemical potential of Ti is at most its element's, and wherever it is lower, the vacancy costs less by as much.", "An element's sites are numbered in the order in which the structure lists them.", "The values leave out spin–orbit coupling."], "caution": "Some of these results are doubtful; see the notes after them.", "values": {"formation_energy_with_its_atom_put_in_its_element_eV": 1.07, "the_same_with_no_atom_moved_eV": 1.72, "element_as": "ω-Ti (space group P6/mmm, lower in r²SCAN than its usual form)", "change_of_net_moment_muB": null}, "structure": {"cell": {"a": 3.622, "c": 14.073}, "sites": [["Hf", "2a", 0, 0, 0], ["Ti", "2a", 0, 0, 0.3591], ["Ti", "4b", 0, 0.5, 0.183], ["P", "2a", 0, 0, 0.5485], ["P", "2a", 0, 0, 0.8141]], "relaxed_in": "r²SCAN", "starting_structure": "a calculated one, made by putting other elements into a structure from the Materials Project or the Crystallography Open Database and relaxing it with the learned potential PET-OMat"}, "ground_state": {"method": "r²SCAN", "program": "dft", "energy_above_hull_meV_per_atom": 30, "magnetic_order": "none"}, "notes_on_the_results": {"notes": ["Of the sites that DFT relaxed, the cheapest is Ti2.", "Relaxing moves the nearest atoms: 6 Ti by between 0.23 Å inwards and 0.03 Å outwards; 4 P by 0.04 Å outwards.", "Some of its spins oppose each other, with up to 0.3 μB on one atom.", "A learned potential (PET-OMat) gave DFT its first guess, and found no other low minimum by pushing the atoms around this vacancy. A further site was relaxed only with that potential, which puts Ti1 higher, though it can misrank them.", "It came out with a moment of 0.4 μB, which isn't settled, since r²SCAN gives false moments to some non-magnetic metals."]}, "run_times": {"this_property": ["The learned potential PET-OMat, relaxations of a supercell with a vacancy (53 atoms, 2 defect positions): 21 s on 16 vCPUs (AMD EPYC).", "r²SCAN relaxation in a fixed cell, 3 runs (3×3×3 k-mesh): from 28 s (53 atoms, 5 steps) to 4.3 min (53 atoms, spin-polarised, 4 steps) on 16 vCPUs, summing to 5.4 min.", "r²SCAN single point, 4 runs (53 atoms, spin-polarised): from 76 s (3×3×3 k-mesh) to 10 min (192 k-points) on 16 vCPUs, summing to 17 min.", "r²SCAN single point, 2 runs (6 atoms): 8 s (243 k-points) and 21 s (1,728 k-points) on 4 vCPUs (Intel Xeon).", "Together these used 6.0 vCPU-hours.", "Its runs, timed or not, include those on the perfect crystal, but not any shared ones behind its element's energy."]}}